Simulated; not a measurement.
{"formula": "K3Ca2PtO6", "space_group": "C2/m", "property": "band gap", "method": {"name": "HSE06, without phonons or spin–orbit coupling", "program": "dft", "known_error": "In our one test on a magnet of a 4d or 5d metal HSE06's gap was about 2 eV wider than the measured one, and in 44 magnetic insulators of 3d metals it missed by 0.7 eV on average."}, "notes": ["The least direct gap is taken within one spin.", "HSE06's band edges were sought on its k-mesh, at points where the ground state's bands lie at or near their edges, and where its own levels pointed to a narrower gap. So a place that symmetry doesn't fix is usually taken from those bands, and is only rough.", "HSE06 with spin–orbit coupling isn't set up here for magnets.", "Spin–orbit coupling, which is left out, may change this gap.", "Coordinates of k are in the reciprocal axes of the conventional cell.", "The remaining notes are on the crystal's structure and ground state.", "The ground state's two gaps alone don't show whether spin–orbit coupling has inverted the bands.", "Without a U, r²SCAN can turn an insulating oxide or halide with moments into a metal.", "The magnetic orders were compared without spin–orbit coupling, which is strong on Pt, and can change which is lowest.", "r²SCAN can give a metal moments that are too large, or that the real one lacks, and can choose the wrong order."], "caution": "Some of these results are doubtful; see the notes after them.", "values": {"band_gap_eV": 0.98, "gap_type": "indirect", "valence_top_at": "zone-boundary point k = (0.5, 0.5, −0.5)", "conduction_bottom_at": "Γ", "least_direct_gap_eV": 1.04, "least_direct_gap_at": "near k = (0.48, 0, −0.53)", "band_gap_with_spin_orbit_eV": null, "sizes_of_the_largest_moments_within_atomic_spheres_μB": {"Pt": 0.42, "O": 0.11}}, "structure": {"cell": {"a": 5.822, "b": 10.021, "c": 6.373, "beta": 107.99}, "sites": [["K", "2a", 0, 0, 0], ["K", "4g", 0, 0.3314, 0], ["Ca", "4h", 0, 0.166, 0.5], ["Pt", "2d", 0, 0.5, 0.5], ["O", "4i", 0.2684, 0, 0.6885], ["O", "8j", 0.2083, 0.3541, 0.686]], "relaxed_in": "r²SCAN", "starting_structure": "a calculated one from the Alexandria database"}, "ground_state": {"method": "r²SCAN", "program": "dft", "energy_above_hull_meV_per_atom": 17, "band_gap_eV": 0.0, "band_gap_with_spin_orbit_eV": 0.08, "magnetic_order": "ferromagnetic", "kind_of_order_is_decided_in_this_method": false}, "notes_on_the_results": {"notes": ["Both edges belong to the minority spin.", "HSE06 can hold up moments and open a false gap in a compound of a 4d or 5d metal that is really a metal, as many ruthenates and molybdates are.", "The structure was relaxed as a metal's, since r²SCAN leaves it no gap.", "The remaining notes are on the crystal's structure and ground state.", "The magnetic order is undecided, since the lowest states are too close to rank with confidence.", "The ground state's Fermi level lies about 0.2 eV below a gap of about 2.4 eV, with 1 hole between them for every 12 atoms.", "Spin–orbit coupling takes the ground state's largest spin moment from 0.34 to 0.14 μB."]}, "run_times": {"this_property": ["HSE06 single point with band energies, 3 runs (12 atoms, 100 k-points, spin-polarised): from 55 s to 1.8 min (both of those: bands at 14 k-points) on 16 vCPUs (Intel Xeon), summing to 4.4 min.", "PBEsol+U single point, 6 runs (12 atoms, 18 k-points, spin-polarised): 6 to 12 s each on 4 vCPUs, summing to 46 s.", "PBEsol+U search for the lowest filling of the orbitals (12 atoms, 18 k-points, spin-polarised, light settings): 12 s on 4 vCPUs (AMD EPYC).", "Together these used 74 vCPU-minutes."]}}